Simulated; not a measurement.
{"formula": "KGeH", "space_group": "P2_1/m", "property": "lattice thermal conductivity", "of": {"temperature_K": 300}, "method": {"name": "the phonons' Boltzmann equation with three-phonon, four-phonon and isotope scattering, and wave-like tunnelling between branches, on forces from r²SCAN+rVV10", "program": "The DFT code, phono3py 4.13 and FourPhonon 1.3, with our own scripts for the force constants", "known_error": "In our test of r²SCAN+rVV10 near 300 K on 14 crystals of layers or chains, and none of molecules, it was typically a factor of 1.4 from the measured value, and mostly too high. None of those was a metal or a magnet, or held hydrogen."}, "notes": ["The crystal is taken as perfectly ordered, and any mixing of its elements on one kind of site, as in a solid solution, would usually lower the conductivity, and greatly if their masses differ widely.", "The conductivity is a mean over directions, for the perfect lattice as it is at 0 K, whether or not that survives to this temperature.", "The force constants were fitted to the forces in 244 randomly displaced supercells, with Born charges found by perturbation theory with r²SCAN.", "Across weak bonds the value is the least sure: in three layered crystals, other random supercells moved it by 11 to 24%, and the ratio of the best direction to the worst by up to 37%.", "The strongest bonds set the cubic forces' share, which says little of a loosely held atom.", "The carriers' medians are weighted by the heat that each mode carries, and that of the free path needn't be the product of the other two. These medians follow whichever modes still carry the heat, so more scattering can raise them.", "The carriers' speed along a direction is only its part that way, and the figures that name no direction are of the mean.", "Branches are counted from the lowest at each wavevector.", "The phonons' mesh has 1,989 wavevectors, and a listed mode's share of the heat is that of all its equivalent wavevectors together. The modes nearest Γ also stand for the longer waves that the mesh misses, so their shares, and those of the lowest frequencies, depend on the mesh.", "Tunnelling between branches is in the conductivity, and is left out of the shares of the heat and of the medians.", "Hydrogen's zero-point motion is large, and its effect on the force constants is left out. In our test, r²SCAN gave LiH 1.5 times its measured conductivity, and NaH 3 times a pressed pellet's.", "Wavevectors q are in the reciprocal axes of the conventional cell."], "caution": "Some of these results are doubtful; see the notes after them.", "structure": {"cell": {"a": 5.104, "b": 4.115, "c": 6.782, "beta": 110.92}, "sites": [["K", "2e", 0.1683, 0.25, 0.2984], ["Ge", "2e", 0.4209, 0.25, 0.8744], ["H", "2e", 0.1157, 0.25, 0.8923]], "relaxed_in": "r²SCAN+rVV10", "starting_structure": "a guess, made by putting other elements into another crystal's structure, and relaxing or resizing it with learned potentials"}, "values": {"conductivity_W_per_m_K": 2.9, "conductivity_by_axis_W_per_m_K": {"a": 2.3, "b": 4.4, "c": 2.1}, "isotopically_pure_conductivity_W_per_m_K": 2.9, "conductivity_in_100_nm_grains_W_per_m_K": 2.1, "conductivity_by_axis_within_one_100_nm_grain_W_per_m_K": {"a": 1.7, "b": 3.2, "c": 1.5}, "frequency_below_which_heat_is_carried_in_100_nm_grains_cm-1": {"50%": 55, "90%": 112}, "percent_of_heat_by_the_lowest_three_branches_in_100_nm_grains": 80, "lattice_thermal_diffusivity_mm2_per_s": 2.1, "isochoric_heat_capacity_MJ_per_m3_K": 1.38, "heat_carriers": {"median_free_path_nm": 19, "median_speed_km_per_s": 2.1, "median_lifetime_ps": 8.5, "percent_of_heat_capacity_that_carries_half_the_heat": 2.3}, "heat_carriers_along_the_best_direction": {"median_speed_km_per_s": 1.8, "median_lifetime_ps": 7.6, "percent_of_heat_capacity_that_carries_half_the_heat": 1.5}, "heat_carriers_along_the_worst_direction": {"median_speed_km_per_s": 1.3, "median_lifetime_ps": 9.1, "percent_of_heat_capacity_that_carries_half_the_heat": 1.2}, "frequency_below_which_heat_is_carried_cm-1": {"50%": 46, "90%": 105}, "percent_of_heat_by_frequency_cm-1": {"0 to 20": 11, "20 to 40": 30, "40 to 60": 27, "60 to 80": 16, "80 to 100": 5, "100 to 120": 6, "120 to 140": 3, "over 140": 2}, "percent_of_heat_by_branch": {"1": 31, "2": 24, "3": 30, "4": 3, "5": 3, "6": 2, "7 to 18": 8}, "modes_that_carry_the_most_heat": [{"branch": 3, "at": "q = (0, 1/17, 0)", "equivalent_wavevectors": 2, "frequency_cm-1": 21, "speed_km_per_s": 4.3, "lifetime_ps": 160, "percent_of_heat": 5.5}, {"branch": 3, "at": "q = (1/13, 0, 0)", "equivalent_wavevectors": 2, "frequency_cm-1": 18, "speed_km_per_s": 3.3, "lifetime_ps": 75, "percent_of_heat": 1.7}, {"branch": 3, "at": "q = (0, 1/17, 1/9)", "equivalent_wavevectors": 4, "frequency_cm-1": 26, "speed_km_per_s": 3.5, "lifetime_ps": 36, "percent_of_heat": 1.6}, {"branch": 3, "at": "q = (0, 2/17, 1/9)", "equivalent_wavevectors": 4, "frequency_cm-1": 43, "speed_km_per_s": 3.8, "lifetime_ps": 33, "percent_of_heat": 1.3}, {"branch": 3, "at": "q = (0, 2/17, 0)", "equivalent_wavevectors": 2, "frequency_cm-1": 41, "speed_km_per_s": 3.9, "lifetime_ps": 53, "percent_of_heat": 1.2}, {"branch": 2, "at": "q = (0, 0, 1/9)", "equivalent_wavevectors": 2, "frequency_cm-1": 13, "speed_km_per_s": 2.2, "lifetime_ps": 110, "percent_of_heat": 1.2}, {"branch": 1, "at": "q = (1/13, 0, 0)", "equivalent_wavevectors": 2, "frequency_cm-1": 11, "speed_km_per_s": 2.2, "lifetime_ps": 110, "percent_of_heat": 1.1}, {"branch": 2, "at": "q = (1/13, 1/17, 0)", "equivalent_wavevectors": 4, "frequency_cm-1": 14, "speed_km_per_s": 2.0, "lifetime_ps": 70, "percent_of_heat": 0.9}], "heat_capacity_weighted_anharmonic_linewidth_percent_of_frequency": 2.7, "cubic_forces_at_classical_thermal_displacements_percent_of_harmonic": 23, "four_phonon_percent_of_heat_carrying_phonons_scattering": 11, "tunnelling_percent_of_conductivity": 4}, "ground_state": {"method": "r²SCAN+rVV10", "program": "dft", "energy_above_hull_meV_per_atom": 0, "magnetic_order": "none"}, "notes_on_the_results": {"notes": ["The conductivity would be 13% higher without four-phonon scattering, and 1% lower in the relaxation-time approximation.", "Our own correction for the longest sound waves, which phono3py's mesh samples poorly, gives 9% of the conductivity.", "The grains' walls are taken to scatter every phonon. The conductivity in grains includes 0.11 W/(m K) of tunnelling, which was calculated again with the walls' scattering added to the modes' widths. The values by axis within one grain include tunnelling.", "Tunnelling isn't calculated again for the mean values without four-phonon scattering and with one isotope of each element, but is held at 0.10 W/(m K).", "By the fitted force constants, the lowest optical mode at Γ is 102 cm⁻¹, moving the atoms mostly along b, with 95% of its kinetic energy on K; and the lowest mode of the waves that double the cell, at q = (0, 0, 1/2), is 24 cm⁻¹, moving the atoms mostly along b, with 70% of its kinetic energy on Ge and 30% on K. Under 40 cm⁻¹ the fit can be off by tens of cm⁻¹, and can hide a weak instability. A mode can be low because its atoms are heavy, so these shares needn't show which atom is held most loosely.", "A separate calculation of its harmonic spectrum, by frozen waves, found no imaginary mode at its own wavevectors.", "The remaining notes are on the crystal's structure and ground state.", "At its size, the gap in r²SCAN+rVV10 is typically 20 to 40% too narrow, by our tests, and can be under half the real one."]}, "run_times": {"this_property": ["Drawing of randomly displaced supercells: 1 s on 4 vCPUs (Intel Xeon).", "r²SCAN+rVV10 single point, 94 runs: from 4 s (24 atoms, 18 k-points) to 28 s (30 atoms, 36 k-points) on 16 vCPUs, summing to 16 min.", "r²SCAN+rVV10 single point, 154 runs: from 6 s (18 atoms, 18 k-points) to 31 s (30 atoms, 9 k-points) on 4 vCPUs, summing to 43 min.", "r²SCAN DFPT permittivity and Born charges with their ground state (6 atoms, 160 k-points, 480-point k-mesh for the density and further k-points of its own for the field's response): 1.7 min on 16 vCPUs (Intel Xeon).", "phono3py and FourPhonon, phonon Boltzmann transport with three-phonon scattering and randomly sampled four-phonon processes, after a fit of force constants to given forces (6 atoms, 1,989 three-phonon q-points): 4.7 min on 16 vCPUs (Intel Xeon).", "Together these used 8.9 vCPU-hours."]}}